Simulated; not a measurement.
{"material": "amorphous Si₆₆Ca₃₄ oxynitride with 55% N", "family": "silicate glasses and oxynitrides", "design": {"base": "Si", "second": "Ca", "second_percent": 34, "third": null, "third_percent": 0, "fourth": null, "fourth_percent": 0, "nitrogen": 55}, "nominal_atomic_percent": {"Ca": 14.77, "N": 31.11, "O": 25.45, "Si": 28.67}, "method": "The learned potential PET-MAD-S 1.6 cooled 6 melts of about 99 atoms (starting temperature 3700 to 4200 K) at 82 to 93 K/ps, with its pressure corrected to DFT's, to 45% of their starting temperature, and then to 300 K in a few ps. r²SCAN+rVV10 then relaxed each glass's atoms and volume at 0 K. Springs kept the hot anions from pairing. So fast a quench leaves more disorder than a real glass has, and the composition may really crystallise or unmix. VASP then calculated the cells in r²SCAN+rVV10 at one k-point, without spin. A cell counts as relaxed if no force is over 0.15 eV/Å. A learned potential proposes how the ions follow a strain or a field, and directions in which it slides are pinned. That can leave one cell's modulus a fifth too high. The moduli are Voigt's averages, an upper bound. Neighbours are counted within 1.32 times the cation's usual distance to its three nearest anions, and their means are over the cations. The mean bond length averages each kind of bond's median. The formation energy is from the elements' crystals and molecules, whose runs had their own cutoff and k-meshes, with no correction. The electrons' responses are plain r²SCAN's. The spectrum is of independent electrons on a finer mesh, with the empty bands raised by HSE06's shift. Tauc's line is fitted where α is 30,000 to 200,000 per cm, and no gap is given where it ends well below the cells' lowest transitions. The index is at 633 nm, from ε∞ in a finite field, with that spectrum's dispersion.", "check_against_measurements": {"summary": "Against measurements on dense films and bulk glasses of oxides and oxynitrides, this method's mean error, and its root-mean-square error in a change, were: density 1% low and 5% (45 cases); Young's modulus 18% low and 21% (29 cases); index 1% high and 3% (34 cases); dielectric constant κ 3% low and 37% (76 cases); Tauc gap 13% low and 23% (31 cases, and 1 with no value). Over amorphous materials of all sorts, they were 1% high and 2% for 50 bond lengths, and 1% high and 13% for 53 coordination numbers. No formation energy or thermal conductivity was compared.", "properties": {"density": {"bar": "met", "least_change_taken_as_resolved": "12%"}, "Young's modulus": {"bar": "missed, with an error in a change of 21% (23% among films), against a bar of 11% and 64% for predicting no change", "least_change_taken_as_resolved": "26%"}, "refractive index": {"bar": "missed, with an error in a change of 4.1% among films, against a bar of 3.5% and 19% for predicting no change", "least_change_taken_as_resolved": "7%"}, "dielectric constant κ": {"bar": "missed, with an error in a change of 37% (45% among films), against a bar of 15% and 90% for predicting no change", "least_change_taken_as_resolved": "45%"}, "Tauc gap": {"bar": "missed, with an error in a change of 23%, against a bar of 9% and 39% for predicting no change", "least_change_taken_as_resolved": "26%"}, "mean bond length": {"bar": "missed, with an error in a change of 2.7% among films, against a bar of 2% and 22% for predicting no change", "least_change_taken_as_resolved": "4%"}, "mean coordination number": {"bar": "missed, with an error in a change of 13% (15% among films), against a bar of 10% and 69% for predicting no change", "least_change_taken_as_resolved": "17%"}}}, "density_g_per_cm3": {"mean": 2.933, "standard_error": 0.043, "cells": 6}, "youngs_modulus_gpa": {"mean": 125.383, "standard_error": 8.61, "cells": 6}, "refractive_index": {"mean": 1.85, "standard_error": 0.012, "cells": 4}, "static_dielectric_constant": {"mean": 9.817, "standard_error": 0.321, "cells": 4}, "tauc_gap_ev": {"mean": 4.904, "standard_error": 0.084, "cells": 4}, "mean_coordination": {"mean": 4.77, "standard_error": 0.069, "cells": 6}, "mean_bond_length_angstrom": {"mean": 2.045, "standard_error": 0.012, "cells": 6}, "formation_energy_ev_per_atom": {"mean": -2.074, "standard_error": 0.01, "cells": 6}, "reuss_lower_bound_on_youngs_modulus_gpa": 113.584, "neighbours": {"Ca": {"N": {"number": 3.023, "median_distance_angstrom": 2.53}, "O": {"number": 3.264, "median_distance_angstrom": 2.424}}, "N": {"Ca": {"number": 1.429, "median_distance_angstrom": 2.53}, "Si": {"number": 2.397, "median_distance_angstrom": 1.721}}, "O": {"Ca": {"number": 1.881, "median_distance_angstrom": 2.424}, "Si": {"number": 1.576, "median_distance_angstrom": 1.657}}, "Si": {"N": {"number": 2.594, "median_distance_angstrom": 1.721}, "O": {"number": 1.4, "median_distance_angstrom": 1.657}}}, "spectrum": {"note": "Near and below the gap it includes the defect states that so fast a quench leaves.", "photon_energy_ev": [3.9, 4.4, 4.9, 5.4, 5.9, 6.4, 6.9, 7.4, 7.9], "epsilon_2": [0.0, 0.012, 0.058, 0.177, 0.515, 0.943, 1.593, 2.176, 2.72]}, "notes_on_the_results": {"remarks": ["HSE06's highest filled and lowest empty levels at Γ, which may be a defect's, lie 4.19, 4.03, 4.14, 4.19 eV apart in the cells. It puts the six levels on each side of the gap 0.99 eV further apart, on average, than r²SCAN does.", "Tauc's line is fitted to the cells' mean r²SCAN spectrum of independent electrons, raised by that much, where α is 30,000 to 200,000 cm⁻¹. α first reaches 10,000 cm⁻¹ at 5.10 eV and 100,000 cm⁻¹ at 6.15 eV.", "The cells' own indices are 1.848, 1.820, 1.854, 1.878, and those cells' mean density is 2.885 g/cm³."]}, "run_times": ["melt and quench on the learned potential PET-MAD-S 1.6 (with VASP's single points, to correct its pressure), 6 runs (97 to 103 atoms): 5,312 to 5,981 s each on 4 vCPUs (AMD EPYC).", "r²SCAN+rVV10 relaxation in VASP, 6 runs (97 to 103 atoms): 256 to 690 s each on 16 vCPUs (AMD EPYC, Intel Xeon).", "r²SCAN response to a field in VASP, 4 runs (97 to 103 atoms): 845 to 1,074 s each on 16 vCPUs (AMD EPYC, Intel Xeon).", "r²SCAN+rVV10 force constants in VASP, 4 runs (97 to 103 atoms): 319 to 634 s each on 16 vCPUs (AMD EPYC, Intel Xeon).", "r²SCAN+rVV10 elastic constants in VASP, 6 runs (97 to 103 atoms): 473 to 803 s each on 16 vCPUs (AMD EPYC, Intel Xeon).", "HSE06 levels in VASP, 4 runs (97 to 103 atoms): 116 to 198 s each on 16 vCPUs (AMD EPYC).", "r²SCAN optical spectrum in VASP, 4 runs (97 to 103 atoms): 417 to 674 s each on 16 vCPUs (AMD EPYC, Intel Xeon)."]}